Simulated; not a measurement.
{"formula": "La5Sn2Sb2", "space_group": "Cmce", "property": "magnetic ordering temperature, exchange couplings and magnons", "method": {"name": "r²SCAN linear response, with a classical Monte Carlo", "program": "The DFT code and UppASD 6.0.2"}, "notes": ["The spins are turned slightly, with all the electrons free to relax, and the energy is mapped on E = −Σ J e·e over pairs of unit vectors, so a positive J favours parallel spins.", "The Curie–Weiss temperature is much rougher than an ordering temperature, and can have the wrong sign where couplings compete.", "A coupling's neighbours are the number of such pairs that an atom of its first site has, on average.", "An element's sites are numbered as they come in the structure.", "The values leave out spin–orbit coupling."], "caution": "Some of these results are doubtful; see the notes after them.", "values": {"curie_temperature_K": 57, "mean_field_temperature_K": 73, "curie_weiss_temperature_K": 73, "model_keeps_the_order": true, "magnon_bandwidth_meV": 65, "spin_wave_stiffness_meV_Å2": 357, "exchange_stiffness_pJ_per_m": 0.45, "mean_spins_with_what_they_induce_μB": {"La1": 0.93}, "chief_couplings": [{"pair": "La1–La1", "distance_Å": 6.05, "neighbours": 4, "J_meV": 2.73}, {"pair": "La1–La1", "distance_Å": 8.53, "neighbours": 2, "J_meV": -0.89}, {"pair": "La1–La1", "distance_Å": 8.59, "neighbours": 2, "J_meV": 0.31}, {"pair": "La1–La1", "distance_Å": 9.16, "neighbours": 8, "J_meV": 1.0}, {"pair": "La1–La1", "distance_Å": 12.11, "neighbours": 2, "J_meV": 0.41}, {"pair": "La1–La1", "distance_Å": 12.11, "neighbours": 2, "J_meV": 0.18}, {"pair": "La1–La1", "distance_Å": 12.55, "neighbours": 4, "J_meV": 0.16}, {"pair": "La1–La1", "distance_Å": 12.55, "neighbours": 4, "J_meV": 0.01}]}, "structure": {"cell": {"a": 16.19, "b": 8.531, "c": 8.594}, "sites": [["La", "4a", 0, 0, 0], ["La", "16g", 0.1374, 0.1735, 0.3308], ["Sn", "8f", 0, 0.127, 0.6274], ["Sb", "8d", 0.2036, 0, 0]], "relaxed_in": "r²SCAN+rVV10", "starting_structure": "a calculated one from the Alexandria database"}, "ground_state": {"method": "r²SCAN+rVV10", "program": "dft", "energy_above_hull_meV_per_atom": 0, "magnetic_order": "ferromagnetic"}, "notes_on_the_results": {"notes": ["No d or f shell in it has a moment of over 0.25 μB, so the model takes the atoms with the largest moments for its spins. Such moments needn't act as rigid spins, so its temperatures may be far off.", "In this calculation it is a metal. The moment on La2 (0.14 μB) counts as induced, and not as a spin. Induced moments are by Hirshfeld's partitioning.", "All of one atom's couplings add up to: La1 +19.0 meV. The model fades them out between 12 and 24 Å, and each sum is of the faded ones, though the chief couplings are given whole.", "In the model this order is stable against every small turn, so no spiral, canting or other order lies lower.", "Moments this small change their size as they turn, which the model leaves out, so the temperatures may be wrong by a factor of two or more.", "The magnons are from linear spin-wave theory without anisotropy. Their stiffness is the geometric mean of three principal values that run from 170 to 590 meV Å². The higher magnons would be broadened by the electrons' spin flips. The model holds these small moments at a fixed size, so its magnons may be far off.", "The response is on a k-mesh of 162 points, with a smearing of 0.1 eV.", "A metal's distant couplings converge slowly. In our test on 142 metals of up to 16 atoms, by the force theorem, a k-mesh 1.5 times as fine, with the couplings faded out by 36 Å, changed the mean-field temperature by a median 1%. It changed those stiffnesses and magnon speeds that we would give as values by a median 3%, and one in ten by over 14%, and it reversed the order's stability against small turns in 9 of the metals.", "The remaining notes are on the crystal's structure and ground state.", "DFT often gives a metal weak moments that the real one lacks, so this one's may not be real."]}, "run_times": {"this_property": ["r²SCAN single point (18 atoms, 36 k-points, spin-polarised, light settings): 46 s on 4 vCPUs (AMD EPYC).", "r²SCAN single point with exchange couplings (18 atoms, 162 k-points, spin-polarised): 23 min on 16 vCPUs (Intel Xeon).", "UppASD, classical Heisenberg Monte Carlo temperature scan with the model's ground state and spin waves (2 spins and 182 couplings per cell, supercells of some thousands of spins): 2.2 min on 2 vCPUs (AMD EPYC).", "Together these used 6.3 vCPU-hours."]}}